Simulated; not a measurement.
{"formula": "Ba2Sr6MnTi7O22", "space_group": "Cmm2", "property": "relaxed structure and formation energy", "method": {"name": "r²SCAN+U (U = 1.7 eV on Mn and 1.4 eV on Ti)", "program": "dft", "known_error": "On oxides and halides with a U in our tests, it missed measured formation enthalpies by 0.03 eV per atom and volumes by 1% on average. Its competing phases and elements may have used any of our builds. Put on one zero, their energies agreed within 0.13 meV per atom in nine of ten, but about one magnetic run in fifty ended in another state."}, "notes": ["The hull is built from a list of measured and predicted phases of these elements, in the same method. Most of those were relaxed by a learned potential and then loosely by DFT, which in a few left the potential's cell as it was.", "The energies of the metals with a U, and of O₂, F₂ and Cl₂, each have a shift that is fitted to measured formation enthalpies.", "A label such as Sr1 counts that element's sites, in the structure's order.", "The formation energy is relative to bcc Ba, fcc Sr (ferromagnetic in r²SCAN, unlike the real metal; the moments lower that metal by about 8 meV per Sr atom), Mn's fitted energy, Ti's fitted energy and O₂'s fitted energy.", "In our tests on oxides, the gap in r²SCAN with a U missed measured ones by 0.5 eV on average, and was about as often too wide as too narrow.", "r²SCAN+U can choose the wrong magnetic order, or give one to a crystal that really has none."], "caution": "Some of these results are doubtful; see the notes after them.", "structure": {"cell": {"a": 11.183, "b": 11.233, "c": 7.792}, "sites": [["Ba", "4d", 0.2477, 0, 0.0012], ["Sr", "4d", 0.2575, 0, 0.4948], ["Sr", "4e", 0, 0.2567, 0.4949], ["Sr", "4e", 0, 0.2559, 0.0043], ["Mn", "2a", 0, 0, 0.2778], ["Ti", "2a", 0, 0, 0.7297], ["Ti", "2b", 0, 0.5, 0.2492], ["Ti", "2b", 0, 0.5, 0.7473], ["Ti", "4c", 0.25, 0.25, 0.2523], ["Ti", "4c", 0.25, 0.25, 0.7459], ["O", "2b", 0, 0.5, 0.4978], ["O", "2b", 0, 0.5, 0.9968], ["O", "4c", 0.25, 0.25, 0.4996], ["O", "4c", 0.25, 0.25, 0.9926], ["O", "8f", 0.122, 0.1236, 0.7386], ["O", "8f", 0.1231, 0.3756, 0.2509], ["O", "8f", 0.1239, 0.3745, 0.7433], ["O", "8f", 0.127, 0.1304, 0.2507]], "relaxed_in": "r²SCAN+U (U = 1.7 eV on Mn and 1.4 eV on Ti)", "before_relaxation": {"source": "a calculated one from the Materials Project", "space_group": "Cmm2", "cell": {"a": 11.303, "b": 11.34, "c": 7.863}, "sites": [["Ba", "4d", 0.2512, 0, 0], ["Sr", "4d", 0.2568, 0, 0.4931], ["Sr", "4e", 0, 0.2563, 0.4931], ["Sr", "4e", 0, 0.2576, 0.0015], ["Mn", "2a", 0, 0, 0.2572], ["Ti", "2a", 0, 0, 0.7383], ["Ti", "2b", 0, 0.5, 0.2492], ["Ti", "2b", 0, 0.5, 0.745], ["Ti", "4c", 0.25, 0.25, 0.2501], ["Ti", "4c", 0.25, 0.25, 0.7441], ["O", "2b", 0, 0.5, 0.4979], ["O", "2b", 0, 0.5, 0.9967], ["O", "4c", 0.25, 0.25, 0.5013], ["O", "4c", 0.25, 0.25, 0.9929], ["O", "8f", 0.1211, 0.1228, 0.7402], ["O", "8f", 0.1229, 0.3754, 0.2515], ["O", "8f", 0.1238, 0.3743, 0.7431], ["O", "8f", 0.1281, 0.1305, 0.2534]]}}, "values": {"formation_energy_eV_per_atom": -3.276, "energy_above_hull_meV_per_atom": 64, "band_gap_eV": 0.65, "density_g_per_cm3": 5.23, "volume_Å3_per_atom": 12.88, "magnetic_order": "antiferromagnetic", "kind_of_order_is_decided_in_this_method": true, "net_moment_μB_per_formula_unit": 0.0, "dimensions_of_bonding": 3, "is_polar": true, "nearest_neighbours_Å": {"Ti–O": 1.92, "Mn–O": 2.05, "Sr–O": 2.7, "Ba–O": 2.78}, "neighbours": {"Ba": "11 O at 2.78 to 2.84 Å", "Sr1 and Sr2": "11 O at 2.70 to 2.81 Å", "Sr3": "11 O at 2.72 to 2.89 Å", "Mn": "4 O at 2.05 Å [MnO₄ square]", "Ti1": "4 O at 1.95 Å [TiO₄ square]", "Ti2, Ti3, Ti4 and Ti5": "6 O at 1.92 to 2.02 Å [TiO₆ octahedron]", "O1 and O3": "2 Ti at 1.92 to 1.94 Å (180° apart) and 4 Sr at 2.71 to 2.81 Å", "O2 and O4": "2 Ti at 1.92 to 2.02 Å (180° apart), 2 Sr at 2.74 to 2.80 Å and 2 Ba at 2.81 to 2.82 Å", "O5, O6 and O7": "2 Ti at 1.95 to 2.02 Å (178 to 179° apart), 3 Sr at 2.70 to 2.89 Å and 1 Ba at 2.80 to 2.84 Å", "O8": "1 Ti at 1.92 Å, 1 Mn at 2.05 Å (Ti–O–Mn 174°), 3 Sr (2 at 2.77 and 1 at 2.81 Å) and 1 Ba at 2.78 Å"}, "shortest_distances_of_other_pairs_Å": {"Sr–Ti": 3.32, "Sr–Mn": 3.34, "Ba–Ti": 3.42, "Ba–Mn": 3.51, "Mn–Ti": 3.52, "Sr–Sr": 3.82, "Ti–Ti": 3.85, "Ba–Sr": 3.85}, "lowest_mixture_of_other_formulas": [{"formula": "Sr4Ti3O10", "space_group": "I4/mmm", "share_of_atoms": 0.447, "formation_energy_eV_per_atom": -3.425, "structure_is_from": "the Materials Project"}, {"formula": "BaTiO3", "space_group": "R3m", "share_of_atoms": 0.263, "formation_energy_eV_per_atom": -3.412, "structure_is_from": "the Materials Project"}, {"formula": "SrTiO3", "space_group": "I4/mcm", "share_of_atoms": 0.263, "formation_energy_eV_per_atom": -3.459, "structure_is_from": "the Materials Project"}, {"formula": "Mn", "share_of_atoms": 0.026}], "energy_above_that_mixture_meV_per_atom": 64}, "notes_on_the_results": {"notes": ["DFT reaches this structure both by itself and after a learned potential has taken the relaxation's first steps. No distortion of lower symmetry was looked for, except any that an order of spins or orbitals brings, so the crystal may be unstable against one.", "Through its 11 O, Ba shares faces with 6 Sr and 6 Ti, edges with 1 Mn and 1 Ti, and corners with 3 Ba and 8 Sr. Through its 11 O, Sr1 shares faces with 2 Ba, 4 Sr and 6 Ti, edges with 1 Mn and 1 Ti, and corners with 11 Sr. Through its 11 O, Sr2 shares faces with 6 Sr and 6 Ti, edges with 1 Mn and 1 Ti, and corners with 8 Ba and 3 Sr. Through its 11 O, Sr3 shares faces with 4 Ba, 2 Sr and 6 Ti, edges with 1 Mn and 1 Ti, and corners with 11 Sr. Through its 4 O, Mn shares edges with 2 Ba and 6 Sr, and corners with 4 Ti. Through its 4 O, Ti1 shares edges with 2 Ba and 6 Sr, and corners with 4 Ti (Ti–O–Ti 179°). Through their 6 O, Ti2, Ti3 and Ti5 each share faces with 2 Ba and 6 Sr, and corners with 6 Ti (Ti–O–Ti 178 to 180°). Through its 6 O, Ti4 shares faces with 2 Ba and 6 Sr, and corners with 2 Mn and 4 Ti (Ti–O–Ti 179 to 180°).", "No other structure of this formula was found to lie lower.", "The lowest calculated mixture of competing phases rests on the fitted energy of Mn, with which that metal's compounds are usually off by 0.1 eV for each of its atoms, and seldom by over 0.3. Alloys and other metal-rich compounds of Mn are left out in r²SCAN+U, and one of them might lower the mixture.", "In rougher runs, whose k-points may differ, another magnetic order lies only 1.7 meV per Mn above the one that is given, and has a gap in r²SCAN+U that is about 0.5 eV narrower.", "Occupations of the d shells' natural orbitals, out of 1 for each spin, with U = 1.7 eV on Mn and 1.4 eV on Ti: Mn, majority 0.99 × 3, 0.98, 0.94 and minority 0.14, 0.13, 0.05, 0.04 × 2; Ti1, majority 0.68, 0.27, 0.16, 0.13, 0.12 and minority 0.53, 0.26, 0.16, 0.12 × 2; Ti2, 0.29 × 2, 0.19, 0.18 × 2 in both spins; Ti3, 0.29 × 2, 0.18 × 3 in both spins. Other sites are left out.", "Whether the band gap is direct is left open, since the calculated cell, of 76 atoms, is nearly 4 copies of a smaller one, whose bands it folds together."]}, "run_times": {"relaxation_and_ground_state": ["The learned potential PET-OMat, first guess at the structure, which DFT may not use (38 atoms): 9 s on 4 vCPUs (AMD EPYC).", "r²SCAN+U single point, 17 runs (spin-polarised): from 22 s (38 atoms, 3×3×3 k-mesh) to 1.9 min (76 atoms, 48 k-points) on 16 vCPUs (AMD EPYC), summing to 16 min.", "r²SCAN+U search for the lowest filling of the orbitals, 2 runs (38 atoms, 8 k-points, spin-polarised, light settings): 50 to 52 s each on 4 vCPUs (AMD EPYC).", "r²SCAN+U relaxation, 3 runs (spin-polarised): from 50 s (38 atoms, 3×3×3 k-mesh, 5 steps) to 2.7 min (76 atoms, 3×3×3 k-mesh, 7 steps) on 16 vCPUs (AMD EPYC), summing to 4.7 min.", "r²SCAN+U single point with band energies, 2 runs (76 atoms, 48 k-points, spin-polarised): 5.4 min (bands at 46 k-points) and 5.6 min (bands at 55 k-points) on 16 vCPUs (AMD EPYC).", "Together these used 8.5 vCPU-hours."]}}